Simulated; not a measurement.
{"formula": "Ba4RhSbO8", "space_group": "Cmmm", "property": "Mössbauer parameters", "of": {"nucleus": "121Sb"}, "method": {"name": "r²SCAN", "program": "dft", "known_error": "In our tests its isomer shifts missed 16 measured ones by 0.5 mm/s on average, and its quadrupole couplings missed 83 measured ones of various elements, three of them Sb's, by 10% in the median."}, "notes": ["The parameters are for atoms at rest. Velocities are for the γ ray of 37.13 keV. The coupling is eQVzz, for the ground level's tabulated quadrupole moment Q of −543 mb (Stone, IAEA, INDC(NDS)-0833, 2021).", "The isomer shift is against InSb, from the density at the nucleus by a straight line that is fitted to the measured shifts of 16 sites. In our tests that line put InSb itself at +0.47 mm/s, and not at zero. How well it ranks similar crystals hasn't been tested.", "Spin–orbit coupling is left out, which can move the gradients at and beside Sb. In our tests it moved some heavy elements' by next to nothing, and Bi's in Bi₂Se₃ by over half."], "caution": "The crystal's structure or ground state is in some doubt; see the notes after the results.", "structure": {"cell": {"a": 5.76, "b": 13.321, "c": 5.76}, "sites": [["Ba", "4i", 0, 0.3535, 0], ["Ba", "4j", 0, 0.144, 0.5], ["Rh", "2a", 0, 0, 0], ["Sb", "2c", 0.5, 0, 0.5], ["O", "4i", 0, 0.158, 0], ["O", "4j", 0, 0.3509, 0.5], ["O", "8o", 0.2535, 0, 0.2576]], "relaxed_in": "r²SCAN", "starting_structure": "a guess, made by putting other elements into another crystal's structure, and relaxing or resizing it with learned potentials"}, "values": {"sites": {"Sb": {"isomer_shift_mm_per_s": 8.14, "quadrupole_coupling_mm_per_s": 4.69, "Vzz_1e21_V_per_m2": -10.7, "asymmetry": 0.02, "Vzz_axis": "along b (towards a neighbouring O)"}}}, "ground_state": {"method": "r²SCAN", "program": "dft", "energy_above_hull_meV_per_atom": 0, "magnetic_order": "none"}, "notes_on_the_results": {"notes": ["By Löwdin's projections, Sb's valence shell holds 0.93 s and 1.80 p electrons, of which the p orbital along the axis of Vzz holds 0.62 electrons, and the two across it 0.59 each on average. These counts move charge from anions to cations, so they compare only between sites with like neighbours, and to about 0.03 electron. In our tests an imbalance of under 0.2 electron followed the gradient poorly. In a few test crystals an s electron was worth about −19 mm/s of shift, and a p electron +1.", "The remaining notes are on the crystal's structure and ground state.", "In our tests on compounds of Rh, Ir, Pd, Pt or Au with oxygen or a halogen, so narrow a gap in r²SCAN was typically 45 to 65% narrower than HSE06's, which may itself be too wide."]}, "run_times": {"this_property": ["r²SCAN single point with electric field gradients (14 atoms, 200 k-points): 16 s on 4 vCPUs (AMD EPYC).", "r²SCAN single point (14 atoms, 200 k-points): 27 s on 4 vCPUs (AMD EPYC).", "Together these used 2.9 vCPU-minutes."]}}